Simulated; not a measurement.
{"material": "amorphous SiO₂/largely crystalline HfO₂ with an oxide layer of W, at 10.9×10¹⁴ cations/cm²", "family": "thinner and thicker dipole layers between amorphous silica and largely crystalline hafnia", "design": {"dopant": "W", "codopant": null, "share": 50, "cations": 12}, "added_cations_1e14_per_cm2": {"W": 10.88}, "method": "Learned potentials made this structure. NEP89 quenched the two films, and PET-MAD relaxed them, and then, with every mass set to 25 u, melted the middle of the stack at 5000 K, held it at 3200 K for 4.5 ps, cooled it to 1400 K in 9 ps and then to 100 K, and relaxed it. r²SCAN at 500 eV (PAW, Γ point, dipole correction) then relaxed it for up to 12 steps, towards 0.12 eV/Å. Atoms tagged 0 stayed where the potentials put them, and those tagged 2 moved as one body. The undoped stacks' and crystalline oxides' values were calculated beforehand in the DFT code, with the same PAW files. A threshold shift is the vacuum step of a blank, which is the same stack with a layer of HfO₂, less this stack's. Each film's order is measured by the strongest Bragg peak of its outermost 12 cations, which is 1 in a perfect crystal. With only that many atoms, even a glass has a sizeable peak by chance. They are mostly atoms that are held during the melt, so either film can be less ordered nearer the layer. A cell counts only if a chain of bonds to oxygen joins the silica to the hafnia. By our own rule, a bond is within 1.25 times the sum of two covalent radii, or 3.1 Å for Ag, Cd, Hg, Tl, Pb, Bi and Po. This test wasn't applied to the blank's cells, or to those of the check against measurements. The blank's layer has as many cations as this one. What HSE06 adds to the blank is taken from a blank with eight.", "check_against_measurements": "At this dose the method failed its check. With La, Al and Y, mean shifts from the blank were 0.37 V off, where predicting no shift gives 0.29, though the three came out in the measured order. From the stack with no layer, which wasn't the check's zero, they were 0.20 V off. The measured values were interpolated or scaled from other doses, and the other elements and quantities are unchecked at this one. No measured shift was compared for W.", "limits": "There is no silicon channel, gate metal or fixed charge, and the layer was put at the interface by hand. The potentials have no explicit long-range electrostatics. PET-MAD's energies favour large dipoles more than r²SCAN's do, so it probably exaggerates differences between layers. The slab's free faces can set its gap. The melt's height is fixed by an assumed volume for each oxide, which the added thickness mostly repeats.", "zero_of_the_shifts": "The blank only adds HfO₂ to HfO₂, which should shift nothing, yet its vacuum step lies 0.41 ± 0.05 V from that of the stack with no layer, for an unknown cause. So the zero of these shifts is unsure by about that much, and those from the blank were mostly more negative than the measured ones. This layer's mean shift is negative from the blank and positive from the stack with no layer, so the calculation doesn't show which way it moves a threshold.", "threshold_shift_of_all_cells_V": {"mean": -0.392, "standard_error": 0.086, "cells": 108, "mean_from_the_stack_with_no_layer": 0.01}, "r2SCAN": {"vacuum_step_hafnia_less_silica_eV": -0.792, "slab_gap_eV": 2.649, "highest_filled_state_shares": {"Si": 0.0, "O": 0.95, "Hf": 0.05, "W": 0.0}, "lowest_empty_state_shares": {"Si": 0.01, "O": 0.39, "Hf": 0.0, "W": 0.6}, "threshold_shift_V": 0.087, "largest_force_left_eV_per_angstrom": 0.106, "dopants": {"W": {"effective_coordination_number": 4.26, "oxygen_bond_angstrom": 1.814, "share_of_its_oxygens_on_Si": 0.25, "share_of_its_oxygens_on_Hf": 0.16}}, "strongest_Bragg_peak_of_the_outermost": {"Hf": 1.0, "Si": 0.51}, "fewest_bonds_to_cut_to_part_the_films": 4, "Si_O_Si_bridges": 42, "oxygens_on_one_Si": 12, "O_O_bonds": 0}, "structure_from_the_learned_potentials": {"cell_angstrom": [10.5, 10.5, 33.0], "elements": "Si Si O O Si O Si O O O O O Si O O O Si O O O O Si O O Si O O O O O Si O O O O O O Si O O Si O O O Si O O O O O O Si O Si O O O Si O Si Si O Si Si Si Si Si O Si O Si O O O O Hf O Hf O O Hf O O Hf Hf Hf O Hf Hf O Hf O O O O O O O O Hf Hf O O O Hf Hf O Hf O O O O O Hf O O Hf Hf O O O Hf O O O O O Hf O O O Hf Hf O O O O Hf Hf Hf O O O O O O O O W O O W O W W O O W O O O W O O O O O O O O O O O O W O O O O O O W O O W O W W W O O O", "tags": "111011001010100101001111001110011000111011100111001000000111101000000110222122221111121121111222212122212212221121122211112111211122212211212121111111111111111111111111111111111111111111111111", "positions_angstrom": [[9.176, 8.692, 11.377], [9.677, 3.767, 11.587], [9.387, 7.728, 10.093], [8.092, 8.083, 7.831], [0.155, 2.569, 9.109], [8.344, 7.951, 12.525], [3.524, 4.917, 7.857], [3.116, 3.634, 6.912], [1.842, 9.5, 10.33], [4.098, 6.416, 5.365], [4.29, 2.929, 11.451], [0.769, 2.7, 5.936], [1.588, 8.943, 11.833], [2.774, 8.664, 6.335], [2.64, 6.227, 7.498], [7.728, 1.738, 9.71], [5.498, 5.743, 5.997], [9.15, 2.229, 11.85], [1.29, 6.825, 5.409], [4.812, 10.078, 5.929], [3.98, 8.062, 10.088], [4.462, 4.301, 10.598], [0.136, 3.7, 10.272], [4.01, 0.158, 10.903], [6.309, 0.128, 6.123], [5.06, 5.32, 7.504], [2.183, 7.439, 11.904], [3.997, 5.576, 11.459], [3.439, 4.387, 9.354], [6.863, 2.955, 7.566], [2.055, 2.389, 6.892], [5.222, 1.828, 9.418], [1.381, 6.344, 14.716], [10.346, 6.828, 7.75], [1.585, 2.335, 8.45], [8.13, 5.674, 8.844], [6.633, 5.22, 18.057], [6.391, 0.423, 13.412], [6.131, 1.071, 11.946], [6.619, 6.899, 5.941], [8.871, 1.143, 10.657], [10.209, 1.146, 9.746], [6.012, 4.439, 10.1], [3.594, 10.123, 8.364], [2.75, 7.057, 6.104], [6.698, 6.684, 11.086], [8.377, 4.679, 11.277], [6.329, 9.316, 13.492], [6.418, 1.572, 5.364], [9.166, 7.465, 5.509], [8.495, 10.124, 11.049], [3.431, 10.082, 6.758], [10.021, 4.987, 5.999], [7.791, 7.989, 6.224], [2.642, 0.963, 6.394], [6.151, 4.342, 5.39], [6.517, 0.387, 7.708], [9.933, 7.879, 18.675], [0.041, 8.991, 12.144], [3.391, 9.585, 9.854], [4.9, 1.5, 10.971], [9.66, 3.036, 7.919], [7.315, 5.379, 10.288], [9.029, 7.041, 8.67], [10.364, 6.546, 6.139], [6.956, 3.012, 5.933], [6.589, 1.735, 8.594], [8.534, 3.008, 5.537], [9.867, 3.431, 6.344], [7.933, 0.72, 13.865], [3.706, 7.147, 11.435], [7.341, 9.453, 5.67], [5.907, 7.366, 27.63], [8.299, 9.115, 25.623], [3.1, 0.366, 27.578], [5.343, 3.916, 22.181], [5.578, 2.116, 25.819], [9.716, 0.362, 26.108], [5.906, 0.367, 27.63], [3.05, 9.117, 25.621], [0.094, 7.458, 22.178], [0.615, 4.162, 20.186], [1.618, 3.914, 23.66], [2.789, 2.112, 23.482], [0.088, 3.832, 22.241], [7.051, 9.115, 27.208], [1.608, 7.344, 23.72], [8.14, 2.094, 23.597], [4.465, 7.366, 26.104], [3.01, 3.326, 19.47], [2.715, 9.095, 23.491], [1.361, 2.108, 21.996], [5.512, 7.679, 17.289], [5.578, 5.615, 25.818], [3.049, 2.117, 25.621], [0.658, 0.363, 27.634], [3.049, 5.619, 25.621], [6.469, 1.052, 20.691], [8.348, 3.867, 27.582], [8.002, 5.629, 23.508], [1.803, 5.613, 27.208], [5.907, 3.867, 27.632], [0.328, 9.115, 25.82], [1.332, 9.161, 21.981], [7.052, 5.615, 27.209], [1.802, 2.114, 27.208], [9.369, 5.591, 22.062], [7.052, 2.115, 27.209], [0.657, 3.864, 27.636], [3.098, 3.866, 27.576], [6.905, 7.433, 23.758], [6.623, 9.1, 21.931], [8.299, 2.117, 25.624], [5.531, 7.478, 22.206], [6.309, 3.608, 20.348], [3.099, 7.366, 27.579], [9.715, 7.364, 26.109], [4.466, 3.867, 26.104], [4.186, 0.308, 23.943], [4.19, 7.208, 23.819], [9.398, 3.882, 24.014], [2.743, 5.633, 23.511], [0.327, 5.614, 25.822], [6.893, 3.63, 23.445], [2.875, 1.263, 15.106], [9.398, 7.359, 23.948], [0.326, 2.114, 25.823], [5.288, 0.202, 22.165], [4.174, 3.977, 23.944], [1.683, 0.38, 23.785], [0.659, 7.364, 27.633], [1.804, 9.113, 27.207], [9.715, 3.864, 26.109], [4.097, 9.047, 22.004], [8.348, 7.366, 27.583], [8.348, 0.364, 27.581], [6.869, 0.519, 23.474], [8.005, 9.153, 23.499], [4.466, 0.367, 26.105], [0.204, 0.362, 22.301], [5.577, 9.117, 25.818], [9.447, 0.379, 23.985], [8.299, 5.618, 25.623], [4.361, 2.106, 22.116], [9.324, 2.208, 22.029], [1.454, 5.758, 21.825], [10.484, 4.467, 12.809], [10.422, 7.498, 20.108], [1.708, 0.922, 13.874], [2.261, 9.858, 12.998], [8.358, 7.476, 18.426], [2.274, 4.868, 20.22], [1.872, 2.149, 12.707], [10.495, 4.912, 14.675], [9.534, 0.664, 18.652], [9.497, 1.319, 16.763], [4.684, 7.73, 12.561], [6.607, 6.862, 18.487], [3.707, 2.067, 17.288], [0.348, 7.161, 17.478], [2.755, 10.27, 17.784], [8.789, 1.767, 15.162], [10.446, 1.092, 14.387], [0.88, 1.653, 18.476], [9.032, 3.423, 14.621], [0.87, 9.069, 15.371], [3.752, 5.142, 21.584], [7.796, 0.301, 18.653], [7.131, 2.046, 15.875], [3.129, 0.748, 20.162], [4.829, 9.401, 19.209], [4.93, 3.604, 15.509], [9.324, 5.93, 15.414], [6.398, 5.654, 22.185], [6.532, 7.562, 12.808], [10.086, 0.436, 20.304], [0.794, 3.932, 15.839], [5.985, 2.261, 17.937], [5.224, 10.412, 16.665], [3.057, 7.92, 16.628], [10.056, 9.44, 18.166], [5.174, 2.033, 16.073], [9.353, 9.142, 22.089], [8.72, 2.534, 19.169], [4.285, 9.261, 17.595], [5.338, 1.138, 14.402], [1.399, 7.598, 16.048], [2.636, 1.565, 18.727], [6.957, 2.216, 19.422], [5.852, 7.024, 20.08], [6.621, 6.438, 14.057], [2.443, 6.075, 19.034]]}, "structure_after_r2SCAN": {"cell_angstrom": [10.5, 10.5, 33.0], "elements": "Si Si O O Si O Si O O O O O Si O O O Si O O O O Si O O Si O O O O O Si O O O O O O Si O O Si O O O Si O O O O O O Si O Si O O O Si O Si Si O Si Si Si Si Si O Si O Si O O O O Hf O Hf O O Hf O O Hf Hf Hf O Hf Hf O Hf O O O O O O O O Hf Hf O O O Hf Hf O Hf O O O O O Hf O O Hf Hf O O O Hf O O O O O Hf O O O Hf Hf O O O O Hf Hf Hf O O O O O O O O W O O W O W W O O W O O O W O O O O O O O O O O O O W O O O O O O W O O W O W W W O O O", "tags": "111011001010100101001111001110011000111011100111001000000111101000000110222122221111121121111222212122212212221121122211112111211122212211212121111111111111111111111111111111111111111111111111", "positions_angstrom": [[9.185, 8.692, 11.375], [9.66, 3.737, 11.608], [9.394, 7.73, 10.09], [8.092, 8.083, 7.831], [0.154, 2.566, 9.114], [8.362, 7.949, 12.53], [3.524, 4.917, 7.857], [3.116, 3.634, 6.912], [1.878, 9.53, 10.359], [4.098, 6.416, 5.365], [4.266, 2.92, 11.45], [0.769, 2.7, 5.936], [1.608, 8.935, 11.846], [2.774, 8.664, 6.335], [2.64, 6.227, 7.498], [7.729, 1.73, 9.708], [5.498, 5.743, 5.997], [9.128, 2.201, 11.857], [1.29, 6.825, 5.409], [4.812, 10.078, 5.929], [3.977, 8.039, 10.058], [4.456, 4.292, 10.6], [0.128, 3.679, 10.296], [4.087, 0.118, 10.908], [6.309, 0.128, 6.123], [5.06, 5.32, 7.504], [2.182, 7.425, 11.887], [3.999, 5.568, 11.462], [3.436, 4.389, 9.353], [6.863, 2.955, 7.566], [2.055, 2.389, 6.892], [5.241, 1.826, 9.447], [1.444, 6.204, 14.782], [10.346, 6.828, 7.75], [1.585, 2.335, 8.45], [8.13, 5.674, 8.844], [6.668, 5.021, 18.28], [6.381, 0.439, 13.508], [6.105, 1.122, 12.056], [6.619, 6.899, 5.941], [8.868, 1.129, 10.653], [10.206, 1.136, 9.738], [6.006, 4.434, 10.106], [3.594, 10.123, 8.364], [2.75, 7.057, 6.104], [6.712, 6.688, 11.082], [8.375, 4.662, 11.273], [6.33, 9.324, 13.502], [6.418, 1.572, 5.364], [9.166, 7.465, 5.509], [8.483, 10.111, 11.038], [3.431, 10.082, 6.758], [10.021, 4.987, 5.999], [7.791, 7.989, 6.224], [2.642, 0.963, 6.394], [6.151, 4.342, 5.39], [6.517, 0.387, 7.708], [9.88, 7.725, 18.809], [0.055, 9.014, 12.121], [3.42, 9.577, 9.858], [4.918, 1.497, 11.007], [9.66, 3.036, 7.919], [7.314, 5.374, 10.29], [9.029, 7.041, 8.67], [10.364, 6.546, 6.139], [6.956, 3.012, 5.933], [6.589, 1.735, 8.594], [8.534, 3.008, 5.537], [9.867, 3.431, 6.344], [7.907, 0.737, 13.974], [3.706, 7.137, 11.418], [7.341, 9.453, 5.67], [5.702, 7.163, 27.797], [8.094, 8.912, 25.79], [2.894, 0.162, 27.744], [5.208, 3.733, 22.398], [5.373, 1.913, 25.986], [9.511, 0.159, 26.275], [5.701, 0.163, 27.797], [2.845, 8.914, 25.787], [-0.067, 7.26, 22.339], [0.551, 3.956, 20.335], [1.451, 3.713, 23.796], [2.639, 1.899, 23.642], [-0.064, 3.616, 22.395], [6.846, 8.912, 27.374], [1.421, 7.144, 23.888], [7.958, 1.896, 23.766], [4.26, 7.163, 26.27], [2.997, 3.147, 19.646], [2.55, 8.896, 23.65], [1.236, 1.88, 22.14], [5.461, 7.427, 17.418], [5.373, 5.412, 25.985], [2.844, 1.914, 25.788], [0.452, 0.159, 27.8], [2.844, 5.416, 25.788], [6.407, 0.77, 20.771], [8.142, 3.664, 27.749], [7.865, 5.444, 23.675], [1.597, 5.41, 27.375], [5.701, 3.664, 27.799], [0.122, 8.911, 25.987], [1.166, 8.974, 22.155], [6.847, 5.412, 27.375], [1.597, 1.91, 27.375], [9.238, 5.382, 22.212], [6.846, 1.912, 27.375], [0.452, 3.661, 27.803], [2.892, 3.662, 27.743], [6.724, 7.243, 23.923], [6.43, 8.893, 22.09], [8.094, 1.914, 25.791], [5.366, 7.261, 22.379], [6.329, 3.359, 20.633], [2.894, 7.163, 27.746], [9.51, 7.16, 26.275], [4.261, 3.664, 26.271], [4.0, 0.088, 24.052], [4.008, 7.013, 23.99], [9.24, 3.684, 24.166], [2.569, 5.443, 23.682], [0.122, 5.41, 25.988], [6.724, 3.453, 23.678], [2.756, 1.291, 15.094], [9.212, 7.148, 24.102], [0.121, 1.911, 25.99], [5.085, -0.006, 22.212], [3.995, 3.787, 24.113], [1.496, 0.183, 23.969], [0.454, 7.16, 27.8], [1.598, 8.909, 27.374], [9.51, 3.66, 26.276], [3.909, 8.815, 22.128], [8.143, 7.163, 27.75], [8.143, 0.161, 27.748], [6.677, 0.365, 23.538], [7.802, 8.975, 23.654], [4.261, 0.164, 26.272], [0.03, 0.159, 22.491], [5.372, 8.913, 25.984], [9.24, 0.181, 24.155], [8.094, 5.415, 25.79], [4.248, 1.934, 22.304], [9.171, 2.001, 22.2], [1.331, 5.58, 21.967], [10.419, 4.399, 12.877], [10.323, 7.337, 20.257], [1.636, 0.876, 13.864], [2.274, 9.805, 13.048], [8.29, 7.368, 18.558], [2.189, 4.684, 20.395], [1.747, 2.088, 12.664], [10.56, 4.794, 14.75], [9.533, 0.507, 18.8], [9.608, 1.217, 16.904], [4.695, 7.737, 12.525], [6.569, 6.677, 18.654], [3.675, 1.862, 17.378], [0.307, 6.993, 17.63], [2.787, 10.074, 17.988], [8.822, 1.663, 15.333], [10.39, 0.938, 14.436], [0.956, 1.402, 18.756], [9.061, 3.319, 14.812], [0.788, 8.868, 15.499], [3.644, 4.99, 21.755], [7.796, 0.162, 18.7], [7.178, 1.883, 16.12], [3.396, 0.578, 20.308], [4.924, 9.211, 19.299], [5.008, 3.504, 15.78], [9.439, 5.822, 15.557], [6.277, 5.456, 22.349], [6.542, 7.582, 12.802], [9.966, 0.21, 20.474], [0.894, 3.777, 15.85], [5.931, 2.152, 18.164], [5.206, 10.242, 16.77], [2.986, 7.76, 16.761], [10.051, 9.282, 18.3], [5.235, 1.912, 16.281], [9.177, 8.937, 22.264], [8.723, 2.34, 19.361], [4.299, 9.069, 17.715], [5.347, 1.092, 14.566], [1.34, 7.41, 16.176], [2.726, 1.38, 18.92], [6.948, 2.021, 19.628], [5.799, 6.836, 20.235], [6.631, 6.464, 14.057], [2.354, 5.875, 19.193]]}, "notes_on_the_results": {"note": "This is one small cell. Its step scatters from cell to cell by 0.6 to 1.2 V, depending on the layer, so only the mean of many is a prediction. A state's shares are as the DFT code divides it among the atoms, and another division would give other shares. In 25 of the 108 cells in the mean, cutting 3 bonds or fewer would part the two films. The other 83 have a mean shift of −0.36 ± 0.10 V."}, "run_times": ["melt and quench of 2 cells with the learned potential PET-MAD, 64 runs (192 atoms): 2,823 to 6,207 s each on 4 vCPUs (AMD EPYC, Intel Xeon).", "r²SCAN relaxation, 128 runs (192 atoms): 179 to 1,510 s each on 16 vCPUs (AMD EPYC, Intel Xeon).", "HSE06 single point, 4 runs (192 atoms): 663 to 1,367 s each on 16 vCPUs (AMD EPYC, Intel Xeon)."]}